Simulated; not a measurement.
{"formula": "C26H29HgNO3", "space_group": "P1", "property": "spin–orbit splittings at the band edges", "method": {"name": "r²SCAN with spin–orbit coupling", "program": "dft", "known_error": "In our tests on 11 semiconductors with no atom heavier than tellurium, r²SCAN's split-off energies were typically 5% under the measured ones (in Carrier and Wei, arXiv:cond-mat/0403409), while its gaps are usually too narrow, and its spin splittings have had only one test against measurement (Sakano et al., arXiv:1205.3005)."}, "notes": ["The bands, and so the gap, were made self-consistent with spin–orbit coupling, with no atom moved.", "Coordinates of k are in the reciprocal axes of the conventional cell.", "The remaining notes are on the crystal's structure and ground state.", "In a crystal of molecules, the gap in r²SCAN+rVV10 was typically 35 to 45% narrower than by G₀W₀ in our tests."], "structure": {"cell": {"a": 5.103, "b": 10.106, "c": 11.086, "alpha": 71.73, "beta": 85.44, "gamma": 79.93}, "sites": [["N", "1a", -0.003, 0.0032, 0.0033], ["H", "1a", 0.0481, 0.6571, 0.8422], ["H", "1a", 0.0054, 0.21, 0.0161], ["H", "1a", 0.0288, 0.5916, 0.4095], ["H", "1a", 0.1201, 0.2348, 0.8214], ["H", "1a", 0.2, 0.8526, 0.8369], ["H", "1a", 0.1676, 0.5071, 0.7275], ["H", "1a", 0.2099, 0.4527, 0.588], ["H", "1a", 0.2719, 0.1827, 0.3525], ["H", "1a", 0.241, 0.3298, 0.1343], ["H", "1a", 0.3118, 0.3545, 0.9055], ["H", "1a", 0.3443, 0.0956, 0.7881], ["H", "1a", 0.3494, 0.8657, -0.0056], ["H", "1a", 0.4005, 0.0188, 0.0262], ["H", "1a", 0.4005, 0.0884, 0.5779], ["H", "1a", 0.453, 0.4723, 0.2296], ["H", "1a", 0.5464, 0.9793, 0.225], ["H", "1a", 0.5753, 0.5347, 0.7699], ["H", "1a", 0.5671, 0.4259, 0.4567], ["H", "1a", 0.6388, 0.0603, 0.3905], ["H", "1a", 0.6876, 0.1589, 0.0287], ["H", "1a", 0.6927, 0.3298, 0.6823], ["H", "1a", 0.7733, 0.7339, 0.7406], ["H", "1a", 0.752, 0.0911, 0.8513], ["H", "1a", 0.8718, 0.9568, 0.5079], ["H", "1a", 0.8969, 0.9331, 0.3549], ["H", "1a", 0.8583, 0.3529, 0.2912], ["H", "1a", 0.9107, 0.0838, 0.1559], ["H", "1a", 0.971, 0.9481, 0.7167], ["H", "1a", 0.9397, 0.5853, 0.6016], ["Hg", "1a", 0.8737, 0.6819, 0.1392], ["C", "1a", 0.0564, 0.2026, 0.6458], ["C", "1a", 0.123, 0.7503, 0.2389], ["C", "1a", 0.1361, 0.1467, 0.7823], ["C", "1a", 0.1456, 0.2154, 0.4249], ["C", "1a", 0.1425, 0.6769, 0.3687], ["C", "1a", 0.1479, 0.542, 0.625], ["C", "1a", 0.217, 0.1619, 0.5515], ["C", "1a", 0.2662, 0.9393, 0.0468], ["C", "1a", 0.27, 0.8602, 0.1875], ["C", "1a", 0.2991, 0.7117, 0.4477], ["C", "1a", 0.3653, 0.4038, 0.0758], ["C", "1a", 0.4032, 0.4186, 0.9471], ["C", "1a", 0.4313, 0.8947, 0.2665], ["C", "1a", 0.4484, 0.822, 0.3958], ["C", "1a", 0.4869, 0.4848, 0.1289], ["C", "1a", 0.5539, 0.5174, 0.8717], ["C", "1a", 0.6475, 0.5814, 0.0559], ["C", "1a", 0.6739, 0.5991, 0.9251], ["C", "1a", 0.7591, 0.9564, 0.4287], ["C", "1a", 0.7489, 0.3511, 0.4833], ["C", "1a", 0.8361, 0.7037, 0.8395], ["C", "1a", 0.8196, 0.2966, 0.6101], ["C", "1a", 0.8958, 0.1197, 0.0526], ["C", "1a", 0.9125, 0.3107, 0.3902], ["C", "1a", 0.9604, 0.0406, 0.8665], ["C", "1a", 0.9973, 0.9125, 0.82], ["O", "1a", 0.3142, 0.6469, 0.5755], ["O", "1a", 0.5969, 0.8496, 0.479], ["O", "1a", 0.8073, 0.8253, 0.8809]], "relaxed_in": "r²SCAN+rVV10", "starting_structure": "a measured one from the Crystallography Open Database"}, "values": {"r²SCAN_gap_without_the_coupling_eV": 3.07, "r²SCAN_gap_with_the_coupling_eV": 3.05, "valence_top_at": "zone-boundary point k = (0.5, 0.5, 0.5)", "conduction_bottom_at": "zone-boundary point k = (0, 0.5, 0)", "valence_spin_splitting_meV": 0, "valence_spin_splitting_coefficient_α_eV_Å": "under 0.05", "conduction_spin_splitting_meV": 0, "conduction_spin_splitting_coefficient_α_eV_Å": 0.06}, "ground_state": {"method": "r²SCAN+rVV10", "program": "dft", "energy_above_hull_meV_per_atom": 208, "magnetic_order": "none"}, "notes_on_the_results": {"notes": ["Without the coupling, neither edge is a threefold level that lies clear of the other bands, so no split-off energy is given.", "Spins at the valence edge: the band's two branches lie within 1 meV of each other. Near the zone-boundary point k = (0.5, 0.5, 0.5) they have no splitting that is linear in k, or one with a coefficient under 0.05 eV Å. The fit gives about 0.007, which is too small to be resolved here.", "Spins at the conduction edge: the band's two branches lie within 1 meV of each other. Near the zone-boundary point k = (0, 0.5, 0) they part by 2αk, with a linear coefficient α of 0.06 eV Å roughly along [3 0 1], under 0.05 roughly along [3 0 −2], and next to nothing at right angles to both. The spins mix Rashba's pattern with a radial one. Their component along any one axis makes up at most 86% of their squared length, with each direction of k weighted by its splitting squared. Rashba's pattern makes up 37% of the spins' squared length, with the same weights.", "The remaining notes are on the crystal's structure and ground state.", "Its volume ends 7% smaller than in the measured structure from which it began. The calculation leaves out thermal and zero-point expansion."]}, "run_times": {"this_property": ["r²SCAN single point, 2 runs (60 atoms): 6 s (20 k-points) and 21 s (84 k-points) on 16 vCPUs (AMD EPYC).", "r²SCAN single point with band energies, 2 runs (60 atoms, 20 k-points): 20 s (bands at 30 k-points) and 28 s (bands at 81 k-points) on 16 vCPUs (AMD EPYC).", "r²SCAN+SOC single point with band energies (60 atoms, 20 k-points, with a search for the band edges over many further k-points): 1.7 min on 16 vCPUs (AMD EPYC).", "Together these used 47 vCPU-minutes."]}}